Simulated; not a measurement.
{"formula": "Y2Sc2Sn2O", "space_group": "I4/mmm", "property": "optical response and colour of a metal", "method": {"name": "r²SCAN", "program": "dft", "known_error": "In our tests on 21 metals, its reflectance near 633 nm missed the measured one by 4 percentage points in the median, but by 19 to 28 in copper, TiN and AuAl₂, and in an earlier test by 38 in VN."}, "notes": ["The spectrum is that of independent particles, without local fields or spin–orbit coupling. The free electrons' damping isn't calculated, but taken as 0.1 eV. The transitions between bands are smeared by 0.1 eV, and their lifetimes, which would smooth peaks and dips, are left out.", "A reflectance is a flat surface's at normal incidence, and the colour is that of its mirror reflection in daylight. They and ε are means over polarisations. The film is free-standing and has that mean ε, and the sunlight is AM1.5G. The sphere is far smaller than the wavelength, and a value for a range is a mean over photon energy.", "These are the figures of the magnetic order that is given, and can change much with that order. The plasma energy and colour can be far off if the moments are false.", "The lowest plasmon is taken as the first energy at which ε₁ rises through zero with an ε₂ under 2, or under 5 if that zero is sharp. The strongest peak of energy loss can lie far higher. Over 8 eV ε₁ often grazes zero, so the plasmon can be many eV wide, and another zero could have counted. Its energy hasn't been tested against measurement."], "caution": "The crystal's structure or ground state is in some doubt; see the notes after the results.", "values": {"unscreened_plasma_energy_of_free_electrons_eV": 2.31, "least_unscreened_plasma_energy_over_polarisations_eV": 2.11, "polarisation_of_plasmon_and_onset": "across c", "lowest_plasmon_eV": 13.92, "interband_onset_eV": null, "reflectance_percent": {"450 nm": 37, "550 nm": 48, "633 nm": 46, "650 nm": 45}, "permittivity_at_633_nm": {"ε1": 8.2, "ε2": 17}, "interband_ε2": {"0.5 eV": 30, "0.75 eV": 20, "1 eV": 16, "1.25 eV": 13, "1.5 eV": 14, "2 eV": 18, "3 eV": 9.2, "5 eV": 8.5}, "colour_CIELAB": {"L*": 75, "a*": -4, "b*": 11, "C*": 11}, "sunlight_absorbed_by_an_opaque_piece_percent": 55, "daylight_through_a_10_nm_film_percent": 29, "width_of_hyperbolic_range_eV": 0.0, "absorption_of_a_small_sphere_in_water_um2_per_um3": {"400 to 700 nm": 17, "700 to 1350 nm": 6.3}, "mean_interband_ε2_from_800_to_2500_nm": 18}, "structure": {"cell": {"a": 4.368, "c": 16.248}, "sites": [["Y", "4e", 0, 0, 0.171], ["Sc", "4c", 0, 0.5, 0], ["Sn", "4e", 0, 0, 0.367], ["O", "2a", 0, 0, 0]], "relaxed_in": "r²SCAN", "starting_structure": "a calculated one from the Alexandria database"}, "ground_state": {"method": "r²SCAN", "program": "dft", "energy_above_hull_meV_per_atom": 8, "magnetic_order": "ferromagnetic"}, "notes_on_the_results": {"notes": ["The free electrons' plasma energy is 2.31 eV (2.4 across c and 2.1 along c). The plasmon is given for light polarised across c, where the crystal conducts best. That polarisation's ε₁ first rises through zero at 0.83 eV, but with an ε₂ of 23 that is too damped to count as a plasmon. The lowest zero that is sharp, or has little loss, is the plasmon at 13.92 eV.", "Up to 8 eV, the mean ε₂ of the transitions between bands has local peaks of 19 at 2.1 eV and 9.7 at 5.2 eV. For light polarised across c, the ε₂ of the transitions between bands is already over 1 at 0.3 eV, the lowest energy that is looked at, so no onset is given. A clear window, in which it stays under 1 just above the plasmon, is looked for only where the plasmon lies under 5 eV.", "The absorption of a small sphere of it in water has no strong, clear peak between 0.5 and 5 eV, but rises to 46 μm² per μm³ by 5 eV. The sphere's plasmon needs ε₁ near −3.5 and a small ε₂.", "From 0.39 eV to 0.83 eV, ε₁ is negative for one polarisation and positive for another, and that is the widest of several such stretches. But to count as hyperbolic it has to be larger in size than ε₂ in both, and no such range is 0.05 eV wide. Within that stretch it comes nearest at 0.46 eV, where ε is −7.9 + 41i across c and 3.9 + 27i along c.", "The remaining notes are on the crystal's structure and ground state.", "DFT often gives a metal weak moments that the real one lacks, so this one's may not be real."]}, "run_times": {"this_property": ["r²SCAN single point with independent-particle optics (7 atoms, 576 k-points, 107 bands, k·p interpolation between the k-points, spin-polarised): 1.7 min on 4 vCPUs (AMD EPYC)."]}}